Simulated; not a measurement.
{"formula": "CuRe2O8", "space_group": "P-1", "property": "magnetic ground state among collinear orders", "method": {"name": "r²SCAN+U+rVV10 (U = 3 eV on Cu)", "program": "dft", "known_error": "It can choose the wrong order, or give one to a crystal that really has none, and on three antiferromagnets of divalent Cu in our tests, r²SCAN with a U made the strongest coupling 1.3 to 1.9 times the measured one. Its competing phases and elements may have used any of our builds. Put on one zero, their energies agreed within 0.13 meV per atom in nine of ten, but about one magnetic run in fifty ended in another state."}, "notes": ["The moments are spins alone, and a site's is that within a sphere whose radius is about 0.4 of its atom's shortest bond.", "A label such as O1 counts that element's sites, in the structure's order.", "The values with spin–orbit coupling rest on a further run, with no atom moved and the spins started along c. All the others leave it out.", "In our tests on ten oxides and oxychlorides of divalent Cu, the gap in r²SCAN with a U missed measured ones by 0.4 eV on average, and was from 1.0 too narrow to 0.4 too wide.", "With a U, an order of the d orbitals can distort a crystal far more than it really does."], "caution": "Some of these results are doubtful; see the notes after them.", "values": {"magnetic_order": "ferromagnetic", "kind_of_order_is_decided_in_this_method": false, "net_moment_μB_per_formula_unit": 1.0, "magnetisation_T": 0.07, "site_moments_μB": {"Cu": 0.76, "O1": 0.04, "O4": 0.05}, "with_spin_orbit": {"sizes_of_spin_moments_μB": {"Cu": 0.76}, "net_spin_moment_μB_per_formula_unit": 1.0}, "without_it_on_the_same_k_points": {"sizes_of_spin_moments_μB": {"Cu": 0.76}, "net_spin_moment_μB_per_formula_unit": 1.0}, "list_of_orders": [{"order": "parallel spins", "energy_meV_per_magnetic_atom": 0}, {"order": "spins opposed in none of the Cu–Cu pairs at 5.17 Å, none at 5.23 Å and all at 6.95 Å", "energy_meV_per_magnetic_atom": 0.0}, {"order": "spins opposed in none of the Cu–Cu pairs at 5.17 Å, all at 5.23 Å and all at 6.95 Å", "energy_meV_per_magnetic_atom": 0.2}, {"order": "spins opposed in none of the Cu–Cu pairs at 5.17 Å, all at 5.23 Å and none at 6.95 Å", "energy_meV_per_magnetic_atom": 0.3}, {"order": "spins opposed in all of the Cu–Cu pairs at 5.17 Å, all at 5.23 Å and all at 6.95 Å", "energy_meV_per_magnetic_atom": 1.6}]}, "measured": ["Measured on Cu(ReO4)2 (C2/m): saturation moment per atom 0.09091 μB (powder, 2 K, VSM M-H curve to 9 T)."], "structure": {"cell": {"a": 5.171, "b": 5.228, "c": 6.946, "alpha": 91.51, "beta": 92.14, "gamma": 117.07}, "sites": [["Cu", "1a", 0, 0, 0], ["Re", "2i", 0.3338, 0.6721, 0.7436], ["O", "2i", 0.0472, 0.7191, 0.8355], ["O", "2i", 0.3023, 0.3452, 0.8108], ["O", "2i", 0.317, 0.6754, 0.4986], ["O", "2i", 0.3339, 0.0515, 0.166]], "relaxed_in": "r²SCAN+U+rVV10 (U = 3 eV on Cu)", "starting_structure": "a calculated one, made by putting other elements into a structure from the Materials Project or the Crystallography Open Database and relaxing it with the learned potential PET-OMat"}, "ground_state": {"method": "r²SCAN+U+rVV10", "program": "dft", "energy_above_hull_meV_per_atom": 0}, "notes_on_the_results": {"notes": ["By their coarse meshes of k-points, the list's energies can be several meV off.", "The crystal's relaxation began in space group P-3 with 11 atoms in the primitive cell, and didn't keep that symmetry.", "The magnetic order is undecided, since the lowest states are too close to rank with confidence. One of them has opposed spins and no net moment, and the values are for another.", "This is the lowest state found from ten collinear starts. The list's distances and energies, per Cu, are from rougher runs with fewer k-points, on the structure relaxed from parallel spins. With the full k-points, and relaxed only where that promised a gain, the best other state lies within 0.1 meV per Cu of it. In the rougher runs, an opposed order at +1.6 meV per Cu has a gap in r²SCAN+U+rVV10 that is 0.12 eV wider than parallel spins'. The list leaves out further states, from +1.0 up.", "The electrons with a U may settle in several states, and this is the lowest that a search found in this cell. The orbitals with a U have less symmetry than the starting structure, and the atoms were free to follow. A run that starts from free atoms' orbitals, with high parallel spins, ends instead in a metal. That lies 38 meV per atom above the lowest state that a search of the orbitals finds, with both on a starting guess that a learned potential had relaxed and DFT hadn't."]}}